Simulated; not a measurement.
{"pair": "Ca–Pd", "atomic_numbers": [20, 46], "series": ["Short-range repulsion between Ca and another atom", "Short-range repulsion between Pd and another atom"], "about": "The energy of two neutral atoms as they're pushed together, over that of the separate atoms in the same method. It sets how an ion scatters and slows in plasma etching, sputtering and implantation. Each value is that of the lowest electronic state found with the nuclei at rest. A real collision can be too fast to stay in that state, and can eject electrons, and in a solid the neighbours change the last few eV.", "method": "All-electron calculations in PySCF, spin-unrestricted, with scalar relativity (spin-free X2C), Gaussian nuclei, density fitting and no spin–orbit coupling. The basis is Dyall's uncontracted all-electron triple-zeta one, to which we added even-tempered diffuse functions, and d and f functions in its gaps. It has no counterpoise correction. Of the functionals, r²SCAN is the main one, and only ωB97M-V has a term for dispersion.", "search": "At each distance r²SCAN searched the spins and the numbers of filled σ, π, δ and φ orbitals, in the like double-zeta basis, with real orbitals and the symmetry C2v. It moved one electron at a time, tried the neighbouring distances' configurations and orbitals, and tried opposite spins on the two atoms. The other methods ranked up to twelve of its configurations within 2 eV of its lowest, in that basis. Its own lowest few and each of theirs were then run in the triple-zeta basis, where each method gives its lowest. They all start from r²SCAN's orbitals, so they can miss a state that it puts higher or lacks, as where Hartree–Fock would part the two spins further, or slide into another of the same symmetry. No solution's stability was tested, so one may be a saddle point, and too high. For each free atom, up to eight within 2 eV were run in every method. A d-block atom was also run from every high-spin filling of its s and d orbitals, and of their hybrids. Under about 100 eV, Hartree–Fock then made a like search of its own for the pair, and gives the lower of its two results. MP2 and CCSD(T) weren't run on that search's states.", "correlated_methods": "CCSD(T) is unrestricted MP2 in the triple-zeta basis, plus the difference between CCSD(T) and MP2 in the double-zeta one, without its highest empty orbitals. For the pair it's the lowest over the configurations that are lowest in r²SCAN, ωB97M-V or MP2. A run with an amplitude over 0.6 has broken down, and isn't counted, for the pair or for an atom. CCSD(T) also needs the same Hartree–Fock determinant in both bases. So under 100 eV it isn't given where a jump in the difference between their MP2 correlation energies suggests otherwise, as at about 0.2% of points. MP2 and CCSD(T) correlate the outer 28 of the 66 electrons, and are given only at distances where a gap still lies between those and the rest. In MP2 tests of four heavy pairs that freeze shallow shells, that raised the repulsion by up to 4% at 20 to 110 eV, and by up to 16% at a few eV.", "formulas": "ZBL, Kr–C and Molière aren't calculations of this pair. They're the general screened Coulomb formulas that simulators of sputtering and implantation use, with the last two on Firsov's screening length, as in SDTrimSP's manual (Mutzke et al., report IPP 2019-02).", "numerical_checks": "A sample of 89 pairs was searched again, about twice as widely. Atoms with open d shells are the hardest to search, and there is one such atom in 39 of those pairs, and two in 14. Of the sample's 1845 distances, the second search was over 0.05 eV lower at 5 (at worst by 0.08 eV, for Mg–La at 2.2 Å, or 4% of its energy of 2.11 eV), and the first at 4 (at worst by 0.12 eV, for Br–Zr at 2 Å, or 7.1% of its energy of -1.67 eV). At 24 test geometries of 12 pairs, a much finer grid, exact integrals on the same density, and dropping fewer nearly dependent functions each moved r²SCAN's repulsion by at most 0.004 eV, and at most 0.7%.", "lab_check": "This sort of pair hasn't been checked against measurements, which we have only for pairs of noble gases. Pairs of noble gases missed our check against 26 curves of 14 pairs, which were fitted to the scattering of fast beams between 1954 and 1974, and mostly come from one review (Leonas, Sov. Phys. Usp. 15, 266 (1973)). At the middles of those curves, from 0.4 to 78 eV, r²SCAN's closest approach is off by a mean 5.4% (the mark was 5%, the signed mean is +3.7% and the worst 13%), CCSD(T)'s by 5.4% and the ZBL formula's by 9.7%. In its changes between pairs, of a mean 0.61 Å, r²SCAN is off by 21% (the mark was a third), with the right sign in 219 of the 222 over 0.1 Å.", "free_atoms_in_r²SCAN": {"Ca": {"spin": 0, "highest_filled_level_eV": -3.83}, "Pd": {"spin": 0, "highest_filled_level_eV": -4.03, "spin_in_other_methods": {"Hartree–Fock": 2}}}, "energies_eV": [{"distance_Å": 0.25, "r²SCAN": 9571.4, "LDA": 9549.4, "PBE0": 9567.4, "ωB97M-V": 9573.2, "Hartree–Fock": 9583.6, "ZBL": 9646.2, "Kr–C": 9464.9, "Molière": 9470.0}, {"distance_Å": 0.3, "r²SCAN": 6387.1, "LDA": 6367.3, "PBE0": 6384.5, "ωB97M-V": 6389.3, "Hartree–Fock": 6403.3, "MP2": 6397.8, "CCSD(T)": 6398.7, "ZBL": 6257.0, "Kr–C": 6179.4, "Molière": 6402.0}, {"distance_Å": 0.35, "r²SCAN": 4310.6, "LDA": 4295.8, "PBE0": 4308.8, "ωB97M-V": 4312.6, "Hartree–Fock": 4321.4, "MP2": 4317.1, "CCSD(T)": 4317.9, "ZBL": 4236.2, "Kr–C": 4201.2, "Molière": 4529.3}, {"distance_Å": 0.4, "r²SCAN": 3008.1, "LDA": 2996.0, "PBE0": 3007.0, "ωB97M-V": 3010.0, "Hartree–Fock": 3017.0, "MP2": 3012.5, "CCSD(T)": 3013.5, "ZBL": 2965.6, "Kr–C": 2946.1, "Molière": 3308.7}, {"distance_Å": 0.45, "r²SCAN": 2169.7, "LDA": 2159.3, "PBE0": 2169.3, "ωB97M-V": 2172.0, "Hartree–Fock": 2178.8, "MP2": 2173.8, "CCSD(T)": 2174.8, "ZBL": 2132.8, "Kr–C": 2117.8, "Molière": 2473.5}, {"distance_Å": 0.5, "r²SCAN": 1604.7, "LDA": 1595.6, "PBE0": 1604.2, "ωB97M-V": 1606.8, "Hartree–Fock": 1612.0, "MP2": 1608.8, "CCSD(T)": 1609.3, "ZBL": 1568.0, "Kr–C": 1554.1, "Molière": 1881.0}, {"distance_Å": 0.6, "r²SCAN": 928.7, "LDA": 922.0, "PBE0": 928.7, "ωB97M-V": 931.0, "Hartree–Fock": 935.1, "MP2": 932.0, "CCSD(T)": 932.6, "ZBL": 892.5, "Kr–C": 879.5, "Molière": 1127.6}, {"distance_Å": 0.7, "r²SCAN": 536.8, "LDA": 531.2, "PBE0": 536.6, "ωB97M-V": 538.4, "Hartree–Fock": 542.5, "MP2": 538.2, "CCSD(T)": 539.2, "ZBL": 535.3, "Kr–C": 524.2, "Molière": 698.7}, {"distance_Å": 0.8, "r²SCAN": 310.2, "LDA": 306.2, "PBE0": 310.4, "ωB97M-V": 311.8, "Hartree–Fock": 315.2, "MP2": 311.3, "CCSD(T)": 312.2, "ZBL": 333.7, "Kr–C": 324.9, "Molière": 442.7}, {"distance_Å": 0.9, "r²SCAN": 185.0, "LDA": 181.9, "PBE0": 185.4, "ωB97M-V": 186.7, "Hartree–Fock": 189.7, "MP2": 185.9, "CCSD(T)": 186.9, "ZBL": 214.4, "Kr–C": 207.3, "Molière": 285.2}, {"distance_Å": 1.0, "r²SCAN": 113.7, "LDA": 111.2, "PBE0": 114.2, "ωB97M-V": 115.4, "Hartree–Fock": 118.4, "MP2": 114.5, "CCSD(T)": 115.5, "ZBL": 141.1, "Kr–C": 135.3, "Molière": 186.1}, {"distance_Å": 1.1, "r²SCAN": 70.88, "LDA": 68.77, "PBE0": 71.54, "ωB97M-V": 72.67, "Hartree–Fock": 75.75, "MP2": 71.62, "CCSD(T)": 72.69, "ZBL": 94.89, "Kr–C": 89.85, "Molière": 122.6}, {"distance_Å": 1.2, "r²SCAN": 44.03, "LDA": 42.15, "PBE0": 44.75, "ωB97M-V": 45.84, "Hartree–Fock": 48.93, "MP2": 44.64, "CCSD(T)": 45.75, "ZBL": 64.98, "Kr–C": 60.46, "Molière": 81.49}, {"distance_Å": 1.3, "r²SCAN": 26.75, "LDA": 25.05, "PBE0": 27.53, "ωB97M-V": 28.59, "Hartree–Fock": 31.59, "MP2": 27.25, "CCSD(T)": 28.38, "ZBL": 45.25, "Kr–C": 41.11, "Molière": 54.53}, {"distance_Å": 1.4, "r²SCAN": 15.6, "LDA": 14.07, "PBE0": 16.44, "ωB97M-V": 17.47, "Hartree–Fock": 20.21, "MP2": 16.03, "CCSD(T)": 17.14, "ZBL": 31.99, "Kr–C": 28.19, "Molière": 36.71}, {"distance_Å": 1.5, "r²SCAN": 8.461, "LDA": 7.088, "PBE0": 9.357, "ωB97M-V": 10.36, "Hartree–Fock": 12.84, "MP2": 8.895, "CCSD(T)": 9.919, "ZBL": 22.94, "Kr–C": 19.46, "Molière": 24.84}, {"distance_Å": 1.6, "r²SCAN": 3.948, "LDA": 2.715, "PBE0": 4.872, "ωB97M-V": 5.844, "Hartree–Fock": 8.12, "MP2": 4.468, "CCSD(T)": 5.333, "ZBL": 16.66, "Kr–C": 13.51, "Molière": 16.89}, {"distance_Å": 1.8, "r²SCAN": -0.617, "LDA": -1.622, "PBE0": 0.296, "ωB97M-V": 1.179, "Hartree–Fock": 3.162, "MP2": 0.156, "CCSD(T)": 0.632, "ZBL": 9.098, "Kr–C": 6.598, "Molière": 7.889}, {"distance_Å": 2.0, "r²SCAN": -2.306, "LDA": -3.134, "PBE0": -1.452, "ωB97M-V": -0.687, "Hartree–Fock": 1.021, "MP2": -1.401, "CCSD(T)": -1.184, "ZBL": 5.166, "Kr–C": 3.268, "Molière": 3.732}], "closest_approach": {"about": "The turning point of a head-on collision with that energy in the centre-of-mass frame, by interpolating each method's energies.", "values": [{"energy_eV": 1, "distance_Å": {"r²SCAN": 1.705, "LDA": 1.658, "PBE0": 1.753, "ωB97M-V": 1.813, "MP2": 1.741, "CCSD(T)": 1.775, "ZBL": 2.645, "Kr–C": 2.344, "Molière": 2.358}, "formulas'_errors_in_%_of_r²SCAN's_distance": {"ZBL": 55.2, "Kr–C": 37.5, "Molière": 38.3}, "of_the_methods_but_Hartree–Fock": {"spread_in_%_of_r²SCAN's_distance": 9.1, "against_ZBL": "all stop the atoms closer together"}}, {"energy_eV": 3, "distance_Å": {"r²SCAN": 1.629, "LDA": 1.592, "PBE0": 1.661, "ωB97M-V": 1.7, "Hartree–Fock": 1.81, "MP2": 1.648, "CCSD(T)": 1.676, "ZBL": 2.204, "Kr–C": 2.025, "Molière": 2.059}, "formulas'_errors_in_%_of_r²SCAN's_distance": {"ZBL": 35.3, "Kr–C": 24.3, "Molière": 26.4}, "of_the_methods_but_Hartree–Fock": {"spread_in_%_of_r²SCAN's_distance": 6.7, "against_ZBL": "all stop the atoms closer together"}}, {"energy_eV": 10, "distance_Å": {"r²SCAN": 1.474, "LDA": 1.453, "PBE0": 1.489, "ωB97M-V": 1.507, "Hartree–Fock": 1.555, "MP2": 1.481, "CCSD(T)": 1.499, "ZBL": 1.768, "Kr–C": 1.683, "Molière": 1.737}, "formulas'_errors_in_%_of_r²SCAN's_distance": {"ZBL": 19.9, "Kr–C": 14.2, "Molière": 17.8}, "of_the_methods_but_Hartree–Fock": {"spread_in_%_of_r²SCAN's_distance": 3.7, "against_ZBL": "all stop the atoms closer together"}}, {"energy_eV": 30, "distance_Å": {"r²SCAN": 1.278, "LDA": 1.266, "PBE0": 1.283, "ωB97M-V": 1.29, "Hartree–Fock": 1.312, "MP2": 1.281, "CCSD(T)": 1.289, "ZBL": 1.419, "Kr–C": 1.383, "Molière": 1.452}, "formulas'_errors_in_%_of_r²SCAN's_distance": {"ZBL": 11.1, "Kr–C": 8.3, "Molière": 13.6}, "of_the_methods_but_Hartree–Fock": {"spread_in_%_of_r²SCAN's_distance": 1.9, "against_ZBL": "all stop the atoms closer together"}}, {"energy_eV": 100, "distance_Å": {"r²SCAN": 1.027, "LDA": 1.022, "PBE0": 1.028, "ωB97M-V": 1.031, "Hartree–Fock": 1.037, "MP2": 1.029, "CCSD(T)": 1.031, "ZBL": 1.087, "Kr–C": 1.074, "Molière": 1.15}, "formulas'_errors_in_%_of_r²SCAN's_distance": {"ZBL": 5.8, "Kr–C": 4.5, "Molière": 12.0}, "of_the_methods_but_Hartree–Fock": {"spread_in_%_of_r²SCAN's_distance": 0.9, "against_ZBL": "all stop the atoms closer together"}}, {"energy_eV": 300, "distance_Å": {"r²SCAN": 0.806, "LDA": 0.804, "PBE0": 0.806, "ωB97M-V": 0.807, "Hartree–Fock": 0.809, "MP2": 0.807, "CCSD(T)": 0.808, "ZBL": 0.823, "Kr–C": 0.817, "Molière": 0.888}, "formulas'_errors_in_%_of_r²SCAN's_distance": {"ZBL": 2.1, "Kr–C": 1.4, "Molière": 10.2}, "of_the_methods_but_Hartree–Fock": {"spread_in_%_of_r²SCAN's_distance": 0.5, "against_ZBL": "all stop the atoms closer together"}}, {"energy_eV": 1000, "distance_Å": {"r²SCAN": 0.586, "LDA": 0.585, "PBE0": 0.586, "ωB97M-V": 0.587, "Hartree–Fock": 0.588, "MP2": 0.587, "CCSD(T)": 0.587, "ZBL": 0.579, "Kr–C": 0.577, "Molière": 0.625}, "formulas'_errors_in_%_of_r²SCAN's_distance": {"ZBL": -1.3, "Kr–C": -1.7, "Molière": 6.5}, "of_the_methods_but_Hartree–Fock": {"spread_in_%_of_r²SCAN's_distance": 0.3, "against_ZBL": "all stop the atoms farther apart"}}, {"energy_eV": 3000, "distance_Å": {"r²SCAN": 0.4004, "LDA": 0.3998, "PBE0": 0.4003, "ωB97M-V": 0.4005, "Hartree–Fock": 0.4008, "MP2": 0.4006, "CCSD(T)": 0.4007, "ZBL": 0.3983, "Kr–C": 0.3973, "Molière": 0.4165}, "formulas'_errors_in_%_of_r²SCAN's_distance": {"ZBL": -0.5, "Kr–C": -0.8, "Molière": 4.0}, "of_the_methods_but_Hartree–Fock": {"spread_in_%_of_r²SCAN's_distance": 0.2, "against_ZBL": "all stop the atoms farther apart"}}]}, "momentum_transfer_cross_section": {"about": "The classical scattering integral of 1 − cos θ over the impact area, at that energy in the centre-of-mass frame, by our own quadrature. A calculated curve counts only where it's positive, so the pair's attraction is left out. The nuclear stopping is the energy that the moving atom loses to one at rest, integrated over the impact area, and so is that area times half its loss in a head-on collision. It's for the elements' mean masses, and leaves out electronic stopping.", "values": [{"energy_eV": 100, "area_Å²": {"r²SCAN": 3.85, "LDA": 3.81, "PBE0": 3.85, "ωB97M-V": 3.87, "MP2": 3.86, "CCSD(T)": 3.88, "ZBL": 4.36, "Kr–C": 4.24, "Molière": 4.8}, "formulas'_errors_in_%_of_r²SCAN's_area": {"ZBL": 13.5, "Kr–C": 10.3, "Molière": 24.7}, "nuclear_stopping": {"Ca on Pd": {"energy_in_the_laboratory_eV": 138, "eV_Å²": {"r²SCAN": 210.0, "ZBL": 239.0}}, "Pd on Ca": {"energy_in_the_laboratory_eV": 366, "eV_Å²": {"r²SCAN": 559.0, "ZBL": 634.0}}}}, {"energy_eV": 300, "area_Å²": {"r²SCAN": 2.42, "LDA": 2.41, "PBE0": 2.42, "ωB97M-V": 2.43, "MP2": 2.43, "CCSD(T)": 2.43, "ZBL": 2.58, "Kr–C": 2.54, "Molière": 2.97}, "formulas'_errors_in_%_of_r²SCAN's_area": {"ZBL": 6.5, "Kr–C": 4.9, "Molière": 22.8}, "nuclear_stopping": {"Ca on Pd": {"energy_in_the_laboratory_eV": 413, "eV_Å²": {"r²SCAN": 398.0, "ZBL": 424.0}}, "Pd on Ca": {"energy_in_the_laboratory_eV": 1097, "eV_Å²": {"r²SCAN": 1060.0, "ZBL": 1120.0}}}}, {"energy_eV": 1000, "area_Å²": {"r²SCAN": 1.34, "LDA": 1.34, "PBE0": 1.34, "ωB97M-V": 1.35, "MP2": 1.35, "CCSD(T)": 1.35, "ZBL": 1.33, "Kr–C": 1.32, "Molière": 1.56}, "formulas'_errors_in_%_of_r²SCAN's_area": {"ZBL": -1.1, "Kr–C": -2.0, "Molière": 16.2}, "nuclear_stopping": {"Ca on Pd": {"energy_in_the_laboratory_eV": 1377, "eV_Å²": {"r²SCAN": 736.0, "ZBL": 728.0}}, "Pd on Ca": {"energy_in_the_laboratory_eV": 3655, "eV_Å²": {"r²SCAN": 1950.0, "ZBL": 1930.0}}}}, {"energy_eV": 3000, "area_Å²": {"r²SCAN": 0.673, "LDA": 0.671, "PBE0": 0.673, "ωB97M-V": 0.674, "MP2": 0.674, "CCSD(T)": 0.674, "ZBL": 0.66, "Kr–C": 0.656, "Molière": 0.749}, "formulas'_errors_in_%_of_r²SCAN's_area": {"ZBL": -2.0, "Kr–C": -2.5, "Molière": 11.3}, "nuclear_stopping": {"Ca on Pd": {"energy_in_the_laboratory_eV": 4130, "eV_Å²": {"r²SCAN": 1110.0, "ZBL": 1080.0}}, "Pd on Ca": {"energy_in_the_laboratory_eV": 10966, "eV_Å²": {"r²SCAN": 2930.0, "ZBL": 2880.0}}}}]}, "electronic_states": {"about": "In r²SCAN. The screening is the energy as a share of the bare nuclei's repulsion. The spin is the excess of electrons with one spin over those with the other, or 2S. Where S² is well over S(S + 1), the determinant mixes several spin states, and its spin needn't be the true ground state's. Other methods' spins are given where their lowest configuration's differs. A dipole is positive if the second atom's end is. The next configuration's energy is over the lowest's, and is given only where one that was run lies within 1 eV. It has to differ in its numbers of σ, π, δ or φ electrons, or of doubly filled orbitals.", "values": [{"distance_Å": 0.25, "screening": 0.181, "electrons": "26 σ, 28 π, 12 δ", "spin": 0, "S²": 0.0, "highest_filled_level_eV": -8.04, "dipole_D": 0.97, "starts_tried": 6}, {"distance_Å": 0.3, "screening": 0.145, "electrons": "26 σ, 28 π, 12 δ", "spin": 0, "S²": 0.0, "highest_filled_level_eV": -7.67, "dipole_D": -0.01, "starts_tried": 9}, {"distance_Å": 0.35, "screening": 0.114, "electrons": "27 σ, 28 π, 11 δ", "spin": 2, "S²": 2.01, "highest_filled_level_eV": -6.4, "dipole_D": -1.56, "starts_tried": 19}, {"distance_Å": 0.4, "screening": 0.0908, "electrons": "28 σ, 28 π, 10 δ", "spin": 0, "S²": 1.01, "highest_filled_level_eV": -5.27, "dipole_D": -3.69, "spin_in_other_methods": {"LDA": 2, "PBE0": 2, "ωB97M-V": 2, "Hartree–Fock": 2, "MP2": 2, "CCSD(T)": 2}, "starts_tried": 19}, {"distance_Å": 0.45, "screening": 0.0737, "electrons": "28 σ, 28 π, 10 δ", "spin": 0, "S²": 1.0, "highest_filled_level_eV": -2.43, "dipole_D": -4.65, "spin_in_other_methods": {"LDA": 2, "PBE0": 2, "ωB97M-V": 2, "Hartree–Fock": 2, "MP2": 2, "CCSD(T)": 2}, "next_configuration_eV": 0.85, "starts_tried": 20}, {"distance_Å": 0.5, "screening": 0.0606, "electrons": "28 σ, 29 π, 9 δ", "spin": 2, "S²": 2.01, "highest_filled_level_eV": -2.35, "dipole_D": -3.39, "next_configuration_eV": 0.54, "starts_tried": 20}, {"distance_Å": 0.6, "screening": 0.0421, "electrons": "28 σ, 30 π, 8 δ", "spin": 2, "S²": 2.01, "highest_filled_level_eV": -3.05, "dipole_D": -2.84, "next_configuration_eV": 0.23, "starts_tried": 20}, {"distance_Å": 0.7, "screening": 0.0284, "electrons": "30 σ, 28 π, 8 δ", "spin": 0, "S²": 0.0, "highest_filled_level_eV": -3.71, "dipole_D": -0.69, "starts_tried": 11}, {"distance_Å": 0.8, "screening": 0.0187, "electrons": "30 σ, 28 π, 8 δ", "spin": 0, "S²": 0.0, "highest_filled_level_eV": -3.9, "dipole_D": -0.8, "starts_tried": 9}, {"distance_Å": 0.9, "screening": 0.0126, "electrons": "30 σ, 28 π, 8 δ", "spin": 0, "S²": 0.0, "highest_filled_level_eV": -3.9, "dipole_D": -1.98, "starts_tried": 8}, {"distance_Å": 1.0, "screening": 0.00858, "electrons": "30 σ, 28 π, 8 δ", "spin": 0, "S²": 0.0, "highest_filled_level_eV": -3.75, "dipole_D": -3.19, "starts_tried": 8}, {"distance_Å": 1.1, "screening": 0.00589, "electrons": "30 σ, 28 π, 8 δ", "spin": 0, "S²": 0.0, "highest_filled_level_eV": -3.57, "dipole_D": -4.18, "starts_tried": 8}, {"distance_Å": 1.2, "screening": 0.00399, "electrons": "30 σ, 28 π, 8 δ", "spin": 0, "S²": 0.0, "highest_filled_level_eV": -3.45, "dipole_D": -4.78, "starts_tried": 8}, {"distance_Å": 1.3, "screening": 0.00262, "electrons": "30 σ, 28 π, 8 δ", "spin": 0, "S²": 0.0, "highest_filled_level_eV": -3.41, "dipole_D": -4.96, "starts_tried": 8}, {"distance_Å": 1.4, "screening": 0.00165, "electrons": "30 σ, 28 π, 8 δ", "spin": 0, "S²": 0.0, "highest_filled_level_eV": -3.45, "dipole_D": -4.83, "starts_tried": 8}, {"distance_Å": 1.5, "screening": 0.000958, "electrons": "30 σ, 28 π, 8 δ", "spin": 0, "S²": 0.0, "highest_filled_level_eV": -3.52, "dipole_D": -4.6, "starts_tried": 8}, {"distance_Å": 1.6, "screening": 0.000477, "electrons": "30 σ, 28 π, 8 δ", "spin": 0, "S²": 0.0, "highest_filled_level_eV": -3.62, "dipole_D": -4.38, "starts_tried": 8}, {"distance_Å": 1.8, "screening": -8.38e-05, "electrons": "30 σ, 28 π, 8 δ", "spin": 0, "S²": 0.0, "highest_filled_level_eV": -3.81, "dipole_D": -4.15, "starts_tried": 8}, {"distance_Å": 2.0, "screening": -0.000348, "electrons": "30 σ, 28 π, 8 δ", "spin": 0, "S²": 0.0, "highest_filled_level_eV": -3.93, "dipole_D": -4.09, "starts_tried": 12}]}, "convergence_with_the_basis": [{"distance_Å": 0.4, "r²SCAN_eV": {"double_zeta": 3038.1, "triple_zeta": 3008.1, "quadruple_zeta": 3004.6}, "triple_over_quadruple_in_%": 0.1}, {"distance_Å": 0.8, "r²SCAN_eV": {"double_zeta": 318.7, "triple_zeta": 310.2, "quadruple_zeta": 309.5}, "triple_over_quadruple_in_%": 0.2}, {"distance_Å": 1.3, "r²SCAN_eV": {"double_zeta": 28.17, "triple_zeta": 26.75, "quadruple_zeta": 26.6}, "triple_over_quadruple_in_%": 0.6}, {"distance_Å": 1.6, "r²SCAN_eV": {"double_zeta": 4.437, "triple_zeta": 3.948, "quadruple_zeta": 3.889}, "triple_over_quadruple_in_%": 1.5}], "against_VASP": {"about": "How close VASP's PAW files can come. These are other runs than those above: r²SCAN without spin and with Fermi smearing of 0.3 eV, for the pair and its atoms, so that both codes treat spin and occupations alike. The values are free energies. VASP had its PBE-made files, a cubic box of 11 Å and the stated cutoff. Its error is against PySCF with all electrons, and includes those of its frozen cores, its overlapping spheres, its cutoff and its box, and that of PySCF's basis. The box's reached 3.5% in tests with Cs, at 3 eV. VASP's error is given as a percentage only where the all-electron repulsion is over 3 eV. A null is a run that didn't converge or finish, as VASP's may not where its spheres overlap far.", "values": [{"distance_Å": 0.9, "all_electrons_eV": 185.3, "VASP_eV": {"Ca_pv and Pd at 400 eV": 71.2, "Ca_sv and Pd_pv at 400 eV": 211.3, "Ca_sv_GW and Pd_sv_GW at 900 eV": 238.3}, "error_in_%": {"Ca_pv and Pd at 400 eV": -61.6, "Ca_sv and Pd_pv at 400 eV": 14.0, "Ca_sv_GW and Pd_sv_GW at 900 eV": 28.6}}, {"distance_Å": 1.0, "all_electrons_eV": 114.0, "VASP_eV": {"Ca_pv and Pd at 400 eV": 37.9, "Ca_sv and Pd_pv at 400 eV": 137.0, "Ca_sv_GW and Pd_sv_GW at 900 eV": 145.1}, "error_in_%": {"Ca_pv and Pd at 400 eV": -66.7, "Ca_sv and Pd_pv at 400 eV": 20.2, "Ca_sv_GW and Pd_sv_GW at 900 eV": 27.3}}, {"distance_Å": 1.1, "all_electrons_eV": 71.17, "VASP_eV": {"Ca_pv and Pd at 400 eV": 20.73, "Ca_sv and Pd_pv at 400 eV": 91.3, "Ca_sv_GW and Pd_sv_GW at 900 eV": 86.51}, "error_in_%": {"Ca_pv and Pd at 400 eV": -70.9, "Ca_sv and Pd_pv at 400 eV": 28.3, "Ca_sv_GW and Pd_sv_GW at 900 eV": 21.6}}, {"distance_Å": 1.2, "all_electrons_eV": 44.3, "VASP_eV": {"Ca_pv and Pd at 400 eV": 12.29, "Ca_sv and Pd_pv at 400 eV": 59.25, "Ca_sv_GW and Pd_sv_GW at 900 eV": 50.93}, "error_in_%": {"Ca_pv and Pd at 400 eV": -72.3, "Ca_sv and Pd_pv at 400 eV": 33.8, "Ca_sv_GW and Pd_sv_GW at 900 eV": 15.0}}, {"distance_Å": 1.3, "all_electrons_eV": 27.01, "VASP_eV": {"Ca_pv and Pd at 400 eV": 7.915, "Ca_sv and Pd_pv at 400 eV": 36.63, "Ca_sv_GW and Pd_sv_GW at 900 eV": 29.68}, "error_in_%": {"Ca_pv and Pd at 400 eV": -70.7, "Ca_sv and Pd_pv at 400 eV": 35.6, "Ca_sv_GW and Pd_sv_GW at 900 eV": 9.9}}, {"distance_Å": 1.4, "all_electrons_eV": 15.86, "VASP_eV": {"Ca_pv and Pd at 400 eV": 5.237, "Ca_sv and Pd_pv at 400 eV": 21.49, "Ca_sv_GW and Pd_sv_GW at 900 eV": 16.83}, "error_in_%": {"Ca_pv and Pd at 400 eV": -67.0, "Ca_sv and Pd_pv at 400 eV": 35.5, "Ca_sv_GW and Pd_sv_GW at 900 eV": 6.1}}, {"distance_Å": 1.5, "all_electrons_eV": 8.727, "VASP_eV": {"Ca_pv and Pd at 400 eV": 3.247, "Ca_sv and Pd_pv at 400 eV": 11.84, "Ca_sv_GW and Pd_sv_GW at 900 eV": 9.009}, "error_in_%": {"Ca_pv and Pd at 400 eV": -62.8, "Ca_sv and Pd_pv at 400 eV": 35.7, "Ca_sv_GW and Pd_sv_GW at 900 eV": 3.2}}, {"distance_Å": 1.6, "all_electrons_eV": 4.221, "VASP_eV": {"Ca_pv and Pd at 400 eV": 1.647, "Ca_sv and Pd_pv at 400 eV": 5.922, "Ca_sv_GW and Pd_sv_GW at 900 eV": 4.262}, "error_in_%": {"Ca_pv and Pd at 400 eV": -61.0, "Ca_sv and Pd_pv at 400 eV": 40.3, "Ca_sv_GW and Pd_sv_GW at 900 eV": 1.0}}, {"distance_Å": 1.8, "all_electrons_eV": -0.333, "VASP_eV": {"Ca_pv and Pd at 400 eV": -0.644, "Ca_sv and Pd_pv at 400 eV": 0.21, "Ca_sv_GW and Pd_sv_GW at 900 eV": -0.361}}, {"distance_Å": 2.0, "all_electrons_eV": -2.019, "VASP_eV": {"Ca_pv and Pd at 400 eV": -1.902, "Ca_sv and Pd_pv at 400 eV": -1.835, "Ca_sv_GW and Pd_sv_GW at 900 eV": -2.043}}, {"distance_Å": 2.2, "all_electrons_eV": -2.537, "VASP_eV": {"Ca_pv and Pd at 400 eV": -2.417, "Ca_sv and Pd_pv at 400 eV": -2.478, "Ca_sv_GW and Pd_sv_GW at 900 eV": -2.557}}]}, "run_times": ["a free atom's levels in PySCF, in r²SCAN and then Hartree–Fock, to choose its frozen core, 2 runs (1 atoms): 3 to 4 s each on 16 vCPUs (AMD EPYC).", "all-electron runs of a free atom in PySCF: a search of its configurations in r²SCAN, and then LDA, PBE0, ωB97M-V, Hartree–Fock, MP2 and CCSD(T), 2 runs (1 atoms): 25 to 96 s each on 16 vCPUs (AMD EPYC).", "all-electron runs of the pair at each distance in PySCF: a search of its configurations in r²SCAN, and then LDA, PBE0, ωB97M-V, Hartree–Fock, MP2 and CCSD(T) (2 atoms): 1,703 s on 32 vCPUs (Intel Xeon).", "a search of the pair's configurations, in all-electron Hartree–Fock in PySCF (2 atoms): 546 s on 16 vCPUs (AMD EPYC).", "all-electron runs of a free atom in PySCF, from each high-spin filling of its s and d orbitals: r²SCAN, LDA, PBE0, ωB97M-V, Hartree–Fock, MP2 and CCSD(T) (1 atoms): 70 s on 16 vCPUs (AMD EPYC).", "all-electron r²SCAN single points without spin in PySCF, of the pair and its atoms (2 atoms): 109 s on 16 vCPUs (AMD EPYC)."]}